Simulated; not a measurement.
{"formula": "CsCuCdF6", "space_group": "Imma", "property": "electric field gradients and quadrupole couplings", "method": {"name": "r²SCAN", "program": "dft", "known_error": "In our tests on 74 crystals, none a known magnet or with a U, 83 quadrupole couplings lay typically 10% from the measured ones, but small ones can be far off, and in four salts with nearly degenerate d orbitals Fe's Mössbauer splittings were mostly 1.6 to 3 times too large."}, "notes": ["The gradients are for atoms at rest. Vzz is the tensor's principal value of largest size. A coupling is the size of eQVzz/h, for the isotope's tabulated quadrupole moment Q (Stone, IAEA, INDC(NDS)-0833, 2021). A site's number counts its element's sites in the structure's order.", "The gradients are those of the magnetic state, whose order, uneven filling of the orbitals or slight distortion can give a site a gradient or an asymmetry that the structure's symmetry forbids. Where it makes a site's atoms differ, the largest is given. An NQR line leaves out the hyperfine field of that order, which would split it.", "The remaining notes are on the crystal's structure and ground state.", "r²SCAN can choose the wrong magnetic order, or give one to a crystal that really has none."], "caution": "The crystal's structure or ground state is in some doubt; see the notes after the results.", "values": {"sites": {"Cs": {"Vzz_1e21_V_per_m2": -1.04, "asymmetry": 0.68, "isotope": "133Cs", "quadrupole_coupling_size_MHz": 0.086, "highest_NQR_line_MHz": 0.017}, "Cu": {"Vzz_1e21_V_per_m2": 4.97, "asymmetry": 0.01, "Vzz_axis": "along a (towards a neighbouring F)", "isotope": "63Cu", "quadrupole_coupling_size_MHz": 26.4, "highest_NQR_line_MHz": 13.2}, "Cd": {"Vzz_1e21_V_per_m2": 8.41, "asymmetry": 0.75}, "F1": {"Vzz_1e21_V_per_m2": 21.6, "asymmetry": 0.04}, "F2": {"Vzz_1e21_V_per_m2": 6.92, "asymmetry": 0.66}, "F3": {"Vzz_1e21_V_per_m2": 13.1, "asymmetry": 0.35}}}, "structure": {"cell": {"a": 7.484, "b": 7.66, "c": 10.278}, "sites": [["Cs", "4e", 0, 0.25, 0.6037], ["Cu", "4c", 0.25, 0.25, 0.25], ["Cd", "4a", 0, 0, 0], ["F", "4e", 0, 0.25, 0.2606], ["F", "4e", 0, 0.25, 0.9001], ["F", "16j", 0.2405, 0.0769, 0.1208]], "relaxed_in": "r²SCAN", "starting_structure": "a calculated one from the Alexandria database"}, "ground_state": {"method": "r²SCAN", "program": "dft", "energy_above_hull_meV_per_atom": 0, "magnetic_order": "antiferromagnetic"}, "notes_on_the_results": {"notes": ["Among the atoms of Cu, Vzz lies along 2 different directions.", "By Löwdin's projections, Cu's d orbitals hold 8.78 electrons, and dxy + dx²−y² − (dxz + dyz)/2 − dz² is +0.05, with z along the axis of Vzz. These counts move charge from anions to cations, so they compare only between sites with like neighbours, and to about 0.03 electron. A positive imbalance makes Vzz more positive, but uneven p orbitals, which aren't counted, often outweigh it.", "The remaining notes are on the crystal's structure and ground state.", "Without a U, the gap in r²SCAN of a compound with moments on an open d shell can be several times too narrow."]}, "run_times": {"this_property": ["r²SCAN single point with electric field gradients (18 atoms, 5×5×5 k-mesh, spin-polarised): 39 s on 16 vCPUs (Intel Xeon).", "r²SCAN single point (18 atoms, 5×5×5 k-mesh, spin-polarised): 52 s on 16 vCPUs (Intel Xeon).", "Together these used 24 vCPU-minutes."]}}